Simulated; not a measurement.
{"property": "adsorption energy", "adsorbate": "MeNH2", "adsorbate_name": "methylamine", "adsorbate_formula": "CH5N", "surface": "bare Ir(111)", "series": ["Adsorption of ammonia and the methylamines on bare Ir(111), changing the number of methyl groups", "Adsorption of ammonia and the primary amines, RNH2, on bare Ir(111), changing the group R", "Adsorption of MeNH2 on the close-packed faces of bare metals, changing the metal"], "definition": "The energy of the slab with one adsorbate, less those of the relaxed clean slab and the free adsorbate, so that a negative one means binding. It has no zero-point, thermal or spin–orbit term.", "method": "Plane-wave PAW DFT, with a dipole correction and Gaussian smearing of 0.2 eV, extrapolated to none. r²SCAN+rVV10 relaxed the slabs at a cutoff of 570 eV with a shifted 2×2 mesh, and their energies are single points with a shifted 3×3 mesh. rev-vdW-DF2, vdW-DF2 and RPBE each relaxed the lowest structure and its references again, with no search of its own (so a looser form may be lower in it) and with the slab scaled to its own lattice, at 510 eV (570 for vdW-DF2). The free adsorbate is in a box, at Γ with 0.01 eV of smearing. The DFT code's cutoffs are the middle of a smooth edge, and its single points have its search for lower electronic states. The slab's runs have no spin.", "slab": "The slab was cut from the bulk crystal, with 4 atomic layers. The lowest 2 are held at the bulk's places. Its cell has 64 Ir, and one adsorbate on one side, which is 0.98 per nm².", "search": "The learned potential PET-MAD with D3 and another learned potential proposed poses from 240 starts and 48 further moves. DFT took a few steps in 6 trials, and went on to relax 1. The search was for the whole molecule, and didn't look for its reactions, whose products may lie much lower. Starts were put in contact, so a barrier may lie between the gas and a structure here.", "known_errors": "Against 16 measured energies of NH₃ and small organic molecules on Cu, Ag, Au and Pt, r²SCAN+rVV10 failed our check. It missed them by 0.22 eV on average (31% of their mean), always binding too strongly, and changes between like cases by 0.22 eV (42%). The other methods' errors in the energies were 11% in rev-vdW-DF2, 34% in vdW-DF2 and 55% in RPBE (4 cases). Against the RPA on its own structures, on Cu, Ru, Mo and TiN, r²SCAN+rVV10 bound molecules more strongly by 0.42 eV on average (44%, in 38 cases), and atoms and radicals by 0.45 eV (12%, in 17). rev-vdW-DF2 did so by 21% and 13%. In 70 random cases, two searches that were at least as thorough as this one differed by over 0.05 eV in five (by up to 1.2 eV, or about 50%), and in a sixth only one of them found a minimum with the molecule whole. So a lower structure is missed in a few per cent or more. In 25 cases, 1.3 to 2 times the area moved the energy by 0.02 eV on average (1%), and 0.19 at most. On ten metallic faces two more held layers moved CO's and O's energies by 0.06 eV on average (2%), and by 0.13 at most. ", "adsorption_energy_eV": {"r²SCAN+rVV10": -1.66, "rev-vdW-DF2": -1.48}, "log10_of_the_desorption_rate_per_s": {"about": "Only an estimate, which takes the binding energy for the barrier. Its prefactor of 1e15 per second is assumed, and could be off by two or three powers of ten. Each 0.1 eV of error in the energy is about another, and r²SCAN+rVV10 mostly binds too strongly, so the true rate is probably higher, and may lie outside the range. A reaction may come first.", "150 °C": {"r²SCAN+rVV10": -5, "range_over_the_functionals": [-5, 6]}, "300 °C": {"r²SCAN+rVV10": 0, "range_over_the_functionals": [0, 8]}}, "in_r²SCAN+rVV10": {"geometry": {"about": "A bond here is a distance within 0.4 Å of the sum of two covalent radii, or 0.3 Å with H.", "binding": "Its N is bonded to 1 Ir of the surface.", "bonds_to_the_surface": {"adsorbate N (which had bonds to 1 C and 2 H) to surface Ir": {"ang": [2.15], "bond_index_ICOBI": [0.4]}}, "height_of_its_lowest_N_over_the_outermost_Ir_ang": 2.23, "its_most_changed_bonds_free_and_adsorbed_ang": {"C–N": [[1.462, 1.477]], "C–H": [[1.098, 1.09], [1.09, 1.093], [1.09, 1.09]], "N–H": [[1.012, 1.018], [1.012, 1.018]]}, "angles_free_and_adsorbed_deg": {"at its bonded N": [[106.2, 110.2, 110.2], [106.7, 110.2, 110.2]]}, "largest_move_in_the_slab_but_for_H_ang": {"Ir": 0.09}, "shortest_distance_to_its_periodic_images_ang": 7.93}, "parts_of_the_energy_eV": {"straining_the_slab": 0.07, "straining_the_adsorbate": 0.03, "joining_the_two_in_those_shapes": -1.76}, "rVV10's_term_within_the_whole_eV": -0.31, "bader_charges_e": {"net_on_the_adsorbate's_atoms": 0.22, "at_its_closest_bonds_before_and_after": {"adsorbate N (which had bonds to 1 C and 2 H)": [-1.03, -1.03], "surface Ir": [-0.07, 0.13]}}, "dipole_of_the_free_adsorbate_debye": 1.31, "work_function_clean_and_covered_eV": [5.63, 4.47], "d_band_centre_of_the_clean_site_from_the_fermi_level_eV": {"Ir": -2.32}, "structure": {"about": "In Å, from the slab's nearest atom, with z along the outward normal.", "cell_ang": [[10.844, 0.0, 0.0], [-5.422, 9.391, 0.0], [0.0, 0.0, 24.0]], "adsorbate": ["C -1.00 0.56 2.94", "N 0.09 -0.05 2.15", "H -1.07 1.62 2.68", "H -1.94 0.08 2.68", "H -0.80 0.45 4.01", "H 0.17 -1.04 2.37", "H 0.98 0.38 2.37"], "nearest_atoms_of_the_slab": ["Ir 0.00 0.00 0.00", "Ir -2.73 -0.01 -0.10", "Ir -1.36 2.37 -0.10", "Ir 1.37 -2.37 -0.10", "Ir 2.74 -0.01 -0.10", "Ir 1.37 2.37 -0.09", "Ir -1.37 -2.37 -0.09", "Ir -4.06 2.35 -0.09", "Ir -4.06 -2.35 -0.09", "Ir 0.01 4.70 -0.09"]}}, "as_the_other_functionals_relaxed_it": {"rev-vdW-DF2": {"lattice_longer_by_percent": 0.6, "bond_from_its_N_to_Ir_ang": 2.16}, "vdW-DF2": {"lattice_longer_by_percent": 4.0, "bond_from_its_N_to_Ir_ang": 2.25}, "RPBE": {"lattice_longer_by_percent": 1.4, "bond_from_its_N_to_Ir_ang": 2.21}}, "orbital_levels_from_the_vacuum_eV": {"about": "An empty level within 1.2 eV of the vacuum is left out.", "r²SCAN+rVV10": {"free_adsorbate": {"highest_filled": -5.67}}}, "runs_below": "They are those on the slab with its adsorbate, and any that ran out of memory. The references' had like inputs, and are left out with their warnings. The first steps were stopped after six on purpose, which the DFT code can call a failure.", "run_times": ["relaxations with a learned potential, and not DFT (71 atoms): 13 s on one shared H100.", "search for poses with the learned potential PET-MAD-S 1.6.0 and D3 (71 atoms): 895 s on 16 vCPUs (AMD EPYC).", "r²SCAN+rVV10 first steps from several poses in the DFT code, 2 runs (71 atoms): 655 to 722 s each on 8 vCPUs (AMD EPYC, Intel Xeon).", "r²SCAN+rVV10 single point (71 atoms): 1,147 s on 8 vCPUs (Intel Xeon).", "rev-vdW-DF2 relaxation (71 atoms): 373 s on 8 vCPUs (Intel Xeon).", "rev-vdW-DF2 single point (71 atoms): 102 s on 8 vCPUs (AMD EPYC).", "vdW-DF2 relaxation (71 atoms): 190 s on 8 vCPUs (Intel Xeon).", "vdW-DF2 single point (71 atoms): 155 s on 8 vCPUs (AMD EPYC).", "RPBE relaxation (71 atoms): 123 s on 8 vCPUs (AMD EPYC).", "RPBE single point (71 atoms): 106 s on 8 vCPUs (AMD EPYC)."]}